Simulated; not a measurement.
{"step": "CH3C(N)CHO* + O* → CH3C(N)CO* + OH*", "face": "Cu(111)", "about": "Part of a network of reactions for the thermal atomic layer deposition of Cu on itself. The slab was cut from the crystal at rev-vdW-DF2's lattice (a = 3.608 Å), and is 6.2 Å thick, with its lowest 50% of atoms held. In rev-vdW-DF2's tests of this slab with Cl, CO and an adatom, a finer k-mesh than the energies' moved an energy of adsorption by up to 0.02 eV (1.4%), a wider cell (where the site was the same) by 0.03 eV (2.2%), and more held layers by 0.04 eV (3.0%), where the percentages are of those energies' mean size.", "method": "Plane-wave PAW DFT in our DFT code. rev-vdW-DF2 made the structures and vibrations, from starts that learned potentials proposed, and r²SCAN+rVV10, optB88-vdW and RPBE are single points on those structures. optB88-vdW is close kin to rev-vdW-DF2, so their agreement shows little, and RPBE has no dispersion, so it binds large fragments too weakly. A star marks what is adsorbed. Each fragment is alone in its cell on a clean face, where a film that grows is crowded and rough. Energies are electronic, with no zero-point energy unless they say so. The slab is Cu64, with its lowest 32 atoms held, in a cell of 0.90 nm² by 25 Å, with a dipole correction. Its k-mesh is 2×2 shifted for structures and 4×4 shifted for energies, which are extrapolated from a Gaussian smearing of 0.2 eV. Each energy had a search for lower electronic states. rev-vdW-DF2's also tested for a magnet, and the other methods have spin only where it found one. Wavenumbers are with the slab held still, so by the reduced mass the stretch of a bond to one of its atoms is too low, by up to about half where that atom is much the lighter. Reactants and products are each at their lowest found, and apart, from runs that aren't among those timed here. Atoms count as bonded within 1.22 times the sum of their covalent radii plus 0.1 Å, and hollows of different stacking aren't told apart.", "search": "The learned potential PET-MAD began 18 scans and 40 guesses with the bonds half made, and refined the lowest, which it also tried at 24 other places. Another learned potential climbed from 32 copies of the lowest tops. DFT tried 3 of the lowest paths, and a lower one may exist. Moves between sites and conformers are taken to be faster than the step. One calculator jumped between all these structures, which is the likely cause of any warning on its trajectory's energy.", "known_errors": ["Against 15 barriers of small molecules on Ru, Rh, Ir and NiAl, derived from measurements (three are those of functionals that match molecular beams, one of them RPBE), the mean absolute error was 0.41 eV (46% of the mean size) in rev-vdW-DF2, 0.50 (55%) in r²SCAN+rVV10, 0.35 (39%) in optB88-vdW and 0.16 (18%) in RPBE. On average rev-vdW-DF2 put the 7 from the gas 0.56 eV (77%) too low, the 5 splittings on the surface 0.29 eV (31%) too low and the 3 recombinations 0.28 eV (22%) too high. In rev-vdW-DF2, 29 differences between them of over 0.2 eV (0.87 on average) were 58% off, and 86% had the right sign. So rev-vdW-DF2 missed our pass mark (0.2 eV and 25%, with differences under 50% off and 85% right in sign). RPBE met it. Trends between faces are barely tested. No measured case had a halogen, a precursor or a large ligand, or was on Mo or a silicide.", "A random 162 steps were searched again on PET-MAD alone, about three times as hard and from another seed. In rev-vdW-DF2 its top was over 0.1 eV lower (about 14% of a typical barrier) in 24, and that much higher in 11. Only 10 of the lower ones were converged saddles that lead to the products, and those were at most 0.5 eV lower.", "As a test of the program alone, VASP made r²SCAN+rVV10 single points on the same structures for 1099 steps of smaller fragments without spin. Its barriers differed from our DFT code's by a mean 0.004 eV (0.6% of their mean size), and by at most 0.03."], "outcome": "The top is a saddle that was converged on DFT's forces, with a negative curvature along its mode. DFT relaxations from its two sides gave the structures before and after it. Those could stop at 0.05 eV/Å, so either may be a shelf and no true minimum.", "top_above_the_reactants_eV": {"rev-vdW-DF2": 1.16, "r²SCAN+rVV10": 1.34, "optB88-vdW": 1.19, "RPBE": 1.02, "range": "0.32 eV, 27% of their mean size (0.18 eV without RPBE)"}, "reaction_energy_eV": {"rev-vdW-DF2": 0.1, "r²SCAN+rVV10": 0.06, "optB88-vdW": 0.16, "RPBE": 0.13, "range": "0.10 eV, 89% of their mean size (0.10 eV without RPBE)", "signs": "agree"}, "rates": {"about": "By transition-state theory, at kT/h over the highest in free energy of the top and the two sides, with no tunnelling, diffusion or count of equivalent paths. Where two fragments meet, a constant is per site, and is to be multiplied by both coverages. The adsorbate's atoms vibrate harmonically on a rigid slab, with imaginary modes and those under 50 cm⁻¹ raised to that, which understates the entropy of what is loosely bound.", "°C": [200, 300, 400], "forward": {"rev-vdW-DF2_zero_point_change_to_the_top_eV": -0.21, "rev-vdW-DF2_prefactor_over_the_top_at_300_°C_per_s": "6.9e+13", "log10_rate_constant_per_s": {"rev-vdW-DF2": [3.6, 5.5, 6.8], "r²SCAN+rVV10": [1.7, 3.9, 5.5], "optB88-vdW": [3.3, 5.2, 6.6], "RPBE": [5.0, 6.7, 7.9], "range": [3.3, 2.8, 2.4], "range_without_RPBE": [1.9, 1.6, 1.3]}}, "backward": {"rev-vdW-DF2_zero_point_change_to_the_top_eV": -0.15, "rev-vdW-DF2_prefactor_over_the_top_at_300_°C_per_s": "1.1e+13", "log10_rate_constant_per_s": {"rev-vdW-DF2": [3.4, 5.1, 6.3], "r²SCAN+rVV10": [1.1, 3.2, 4.7], "optB88-vdW": [3.7, 5.3, 6.5], "RPBE": [5.2, 6.6, 7.6], "range": [4.1, 3.4, 2.9], "range_without_RPBE": [2.6, 2.1, 1.8]}}}, "in_rev-vdW-DF2": {"apart": {"CH3C(N)CHO*": "N to 3 Cu; O to 1 Cu", "O*": "O to 3 Cu", "CH3C(N)CO*": "C to 1 Cu (×2); N to 3 Cu", "OH*": "O to 3 Cu"}, "along_the_path": {"before": {"eV_against_the_top_on_the_structures_mesh": -0.89, "parting_C7–H8_Å": 1.12, "forming_H8–O10_Å": 2.94, "bonded": "N to 3 Cu; O to 3 Cu"}, "top": {"eV_against_the_top_on_the_structures_mesh": 0.0, "parting_C7–H8_Å": 1.46, "forming_H8–O10_Å": 1.16, "bonded": "N to 3 Cu; O to 3 Cu"}, "after": {"eV_against_the_top_on_the_structures_mesh": -0.56, "parting_C7–H8_Å": 3.15, "forming_H8–O10_Å": 0.97, "bonded": "N to 3 Cu; O to 3 Cu"}}, "at_the_top": {"bonds_to_the_slab_Å": {"N6–Cu(s)": [1.95, 2.0, 2.09], "O10–Cu(s)": [1.96, 1.99, 2.02]}, "own_bonds_Å": {"C1–C5": 1.5, "C5–N6": 1.28, "C5–C7": 1.55, "C7–O9": 1.2, "H8–O10": 1.16}, "bader_charge_e": -1.24, "bader_charges_e": {"C1": 0.01, "C5": 0.66, "N6": -1.23, "C7": 0.85, "O9": -1.05, "O10": -1.05}, "work_function_eV": {"clean": 5.02, "with_it": 4.79}, "d_band_centre_of_the_bonded_atoms_when_clean_eV": -2.44, "largest_move_of_a_slab_atom_Å": 0.14, "wavenumbers_cm-1": "1094i 41 62 104 126 139 189 199 224 285 304 332 410 491 511 624 659 914 984 1067 1091 1219 1331 1398 1407 1510 1746 2922 2990 3011", "structure_Å": "C1 0.00 0.00 3.35; H2 0.96 -0.45 3.63; H3 -0.62 -0.74 2.83; H4 -0.50 0.31 4.29; C5 0.21 1.20 2.48; N6 -0.38 1.44 1.37; C7 1.32 2.16 2.99; H8 2.53 2.06 2.17; O9 1.19 2.92 3.90; O10 3.29 2.04 1.29; Cu(s) -1.69 0.59 0.14; Cu(s) 0.87 0.55 -0.04; Cu(s) -0.41 2.90 0.07; Cu(s) 3.41 0.53 0.06; Cu(s) 2.11 2.92 -0.04; Cu(s) 4.71 2.86 0.12"}}, "run_times": ["a search for a fragment's poses with the learned potential PET-MAD (73 atoms): 684 s on 16 vCPUs (AMD EPYC).", "a search for a step's saddles with the learned potential PET-MAD (74 atoms): 1,318 s on 16 vCPUs (Intel Xeon).", "rev-vdW-DF2 search for a saddle and its ends in our DFT code, with the learned potential PET-MAD choosing the steps (74 atoms): 995 s on 16 vCPUs (Intel Xeon).", "rev-vdW-DF2 relaxation of a slab in our DFT code (64 atoms): 33 s on 16 vCPUs (AMD EPYC).", "rev-vdW-DF2 single point on a slab in our DFT code, with a search for lower electronic states, 3 runs (64 to 74 atoms): 22 to 1,249 s each on 16 vCPUs (AMD EPYC, Intel Xeon).", "r²SCAN+rVV10 single point on a slab in our DFT code, with a search for lower electronic states, 2 runs (64 to 74 atoms): 210 to 325 s each on 16 vCPUs (AMD EPYC, Intel Xeon).", "optB88-vdW single point on a slab in our DFT code, with a search for lower electronic states, 2 runs (64 to 74 atoms): 73 s each on 16 vCPUs (AMD EPYC, Intel Xeon).", "RPBE single point on a slab in our DFT code, with a search for lower electronic states, 2 runs (64 to 74 atoms): 50 to 153 s each on 16 vCPUs (AMD EPYC, Intel Xeon).", "searches for saddles and their ends with a learned potential, and not DFT (74 atoms): 21 s on one shared H100.", "rev-vdW-DF2 force constants of an adsorbate by finite differences in our DFT code, 2 runs (74 atoms): 775 to 1,476 s each on 16 vCPUs (Intel Xeon)."]}